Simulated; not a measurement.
{"formula": "Bi2CoRuO8", "space_group": "Cmmm", "property": "magnetic ordering temperature, exchange couplings and magnons", "method": {"name": "r²SCAN linear response, with a classical Monte Carlo", "program": "The DFT code and UppASD 6.0.2", "known_error": "On insulators it came within a fifth of the measured ordering temperature for 10 of 16 in our first test, but within a quarter for only 3 of 11 in a second, where it gave 0.5 to 5 times the measured one."}, "notes": ["The spins are turned slightly, with all the electrons free to relax, and the energy is mapped on E = −Σ J e·e over pairs of unit vectors, so a positive J favours parallel spins.", "The response is on a k-mesh of 360 points, with 252 empty bands and a smearing of 0.1 eV.", "The response leaves out the U with which the crystal was relaxed.", "The Curie–Weiss temperature is much rougher than an ordering temperature, and can have the wrong sign where couplings compete.", "The values leave out spin–orbit coupling.", "The remaining notes are on the crystal's structure and ground state.", "The magnetic orders were compared without spin–orbit coupling, which is strong on Ru, and can change which is lowest.", "r²SCAN+U can choose the wrong magnetic order, or give one to a crystal that really has none."], "caution": "Some of these results are doubtful; see the notes after them.", "values": {"neel_temperature_K": null}, "structure": {"cell": {"a": 6.673, "b": 6.637, "c": 6.667}, "sites": [["Bi", "4k", 0, 0, 0.247], ["Co", "2b", 0.5, 0, 0], ["Ru", "2c", 0.5, 0, 0.5], ["O", "4g", 0.2044, 0, 0], ["O", "4h", 0.2072, 0, 0.5], ["O", "8n", 0, 0.3181, 0.2653]], "relaxed_in": "r²SCAN+U (U = 2.3 eV on Co)", "starting_structure": "a calculated one from the Alexandria database"}, "ground_state": {"method": "r²SCAN+U", "program": "dft", "energy_above_hull_meV_per_atom": 76, "magnetic_order": "antiferromagnetic"}, "notes_on_the_results": {"notes": ["Since this calculation closes the gap, none of the figures below is given as a value.", "In this calculation it is a metal, although the ground state has a gap, so what follows are a metal's couplings and may be far from the insulator's. Its spins are Co 2.90 and Ru 2.14 μB, with what they induce around them.", "The chief couplings in meV, each with the first atom's number of such neighbours and how their spins lie: Co–Ru −10.6 (2 at 3.33 Å, opposed), −1.0 (8 at 5.77 Å, half opposed); Co–Co −3.3 (2 at 4.71 Å, parallel), −0.3 (2 at 4.71 Å, opposed), −5.9 (2 at 6.67 Å, opposed), +0.9 (2 at 6.67 Å, parallel); Ru–Ru −3.9 (4 at 4.71 Å, half opposed), −5.8 (2 at 6.64 Å, opposed). They are chosen by strength, number and nearness, and the strongest left out is Ru–Ru −2.7 (2 at 6.67 Å, parallel), −1.6 (2 at 6.67 Å, opposed).", "All of one atom's couplings add up to: Co +38.8, Ru +39.0 meV. In such a sum each counts as positive where it favours this order. The model fades them out between 7 and 14 Å, and each sum is of the faded ones, though the chief couplings are given whole. Pairs that the crystal's symmetry relates have different couplings in this order, which no Heisenberg model on a rigid lattice would give. The couplings are therefore averaged, and then add up to: Co +46.0, Ru +35.6 meV. In the model, parallel spins lie 45 meV per spin above this order, with the structure held.", "In the model this order is stable against every small turn, so no spiral, canting or other order lies lower. That is for the averaged couplings. With those that were calculated, a small turn lowers this order's energy markedly, so a canted state or another order may lie lower.", "In a classical Monte Carlo (UppASD) it orders at 112 K, against 160 K in mean field. The Curie–Weiss temperature is −177 K.", "Magnons, by UppASD's linear spin-wave theory without anisotropy: their band is 40 meV wide, and long waves travel at 19 km/s in the fastest direction and 13 in the slowest. The higher magnons would be broadened by the electrons' spin flips.", "Since the couplings that were calculated leave this order far from stable, neither its ordering temperatures nor its magnons count as values.", "The remaining notes are on the crystal's structure and ground state.", "In its magnetic order, a distortion shifts atoms by up to 0.03 Å, which is averaged out in the structure that is given.", "The crystal has moments on Ru, which has no U, and in our tests on such compounds so narrow a gap in r²SCAN+U was typically a seventh of HSE06's."]}, "run_times": {"this_property": ["r²SCAN single point (24 atoms, 48 k-points, spin-polarised, light settings): 28 s on 16 vCPUs (AMD EPYC).", "r²SCAN single point with exchange couplings (24 atoms, 360 k-points, spin-polarised): 56 min on 32 vCPUs (AMD EPYC).", "UppASD, classical Heisenberg Monte Carlo temperature scan with the model's ground state and spin waves (4 spins and 288 couplings per cell, supercells of some thousands of spins): 28 s on 16 vCPUs (AMD EPYC).", "Together these used 30 vCPU-hours."]}}